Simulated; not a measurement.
{"formula": "Cu3(PO4)2", "space_group": "R3", "property": "magnetic ground state among collinear orders", "method": {"name": "r²SCAN", "program": "dft", "known_error": "On insulators without a U in our tests, it told rightly whether a magnet has a net moment or is an antiferromagnet in 124 of 135, missed measured ordered moments by 0.4 μB on average, and gave an order to 9 of 22 that really have none. Its competing phases and elements may have used any of our builds. Put on one zero, their energies agreed within 0.13 meV per atom in nine of ten, but about one magnetic run in fifty ended in another state."}, "notes": ["The moments are spins alone, and a site's is that within a sphere whose radius is about 0.4 of its atom's shortest bond.", "A label such as O2 counts that element's sites, in the structure's order."], "caution": "Some of these results are doubtful; see the notes after them.", "values": {"magnetic_order": "antiferromagnetic", "kind_of_order_is_decided_in_this_method": true, "net_moment_μB_per_formula_unit": 0.0, "site_moments_μB": {"Cu": [0.68, -0.68], "O2": [0.05, -0.05], "O3": [0.1, -0.1], "O4": [0.08, -0.08, 0.05, -0.05]}, "list_of_orders": [{"order": "the ground state's order (spins opposed in none of the Cu–Cu pairs at 3.27 Å, 2/3 at 3.36 Å and 2/3 at 4.91 Å)", "energy_meV_per_magnetic_atom": -3.4}, {"order": "spins opposed in 2/3 of the Cu–Cu pairs at 3.27 Å, 2/3 at 3.36 Å and none at 4.91 Å", "energy_meV_per_magnetic_atom": -3.0}, {"order": "spins opposed in all of the Cu–Cu pairs at 3.27 Å, 2/3 at 3.36 Å and 2/3 at 4.91 Å", "energy_meV_per_magnetic_atom": -2.6}, {"order": "spins opposed in 2/3 of the Cu–Cu pairs at 3.27 Å, 2/3 at 3.36 Å and 2/3 at 4.91 Å", "energy_meV_per_magnetic_atom": -2.2}, {"order": "parallel spins", "energy_meV_per_magnetic_atom": 0}]}, "structure": {"cell": {"a": 7.554, "c": 9.344}, "sites": [["Cu", "9b", 0.003, 0.7449, 0], ["P", "3a", 0, 0, 0.2551], ["P", "3a", 0, 0, 0.7494], ["O", "3a", 0, 0, 0.4126], ["O", "3a", 0, 0, 0.9264], ["O", "9b", 0.1922, 0.7444, 0.8556], ["O", "9b", 0.2052, 0.7619, 0.3739]], "relaxed_in": "r²SCAN", "starting_structure": "a guess, made by putting other elements into another crystal's structure, and relaxing or resizing it with learned potentials"}, "ground_state": {"method": "r²SCAN", "program": "dft", "energy_above_hull_meV_per_atom": 86}, "notes_on_the_results": {"notes": ["By their coarse meshes of k-points, the list's energies can be several meV off.", "The crystal lies 86 meV per atom above another structure of this formula, one from the Materials Project in space group P-1.", "Spins are parallel out to 3.27 Å, and opposed in 2/3 of the Cu–Cu pairs at 3.36 Å. The spins form alternating (012) layers, 1.0 to 1.9 Å apart.", "This is the lowest state found from ten collinear starts. The list's distances and energies, per Cu, are from rougher runs with fewer k-points, on the structure relaxed from parallel spins. With the full k-points, and relaxed only where that promised a gain, this state lies 3.4 meV per Cu below parallel spins. Relaxing this order promised next to no gain, so its structure is the one to which the parallel start relaxed. The list leaves out further states, from −2.0 up.", "Without a U, the gap in r²SCAN of a compound with moments on an open d shell can be several times too narrow."]}}